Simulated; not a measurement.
{"formula": "Sc4MgIr2Cu", "space_group": "R-3m", "property": "relaxed structure and formation energy", "method": {"name": "r²SCAN", "program": "dft", "known_error": "On alloys and other crystals with few anions or none in our tests, it missed measured formation enthalpies by 0.05 eV per atom and volumes by 1.5% on average. Its competing phases and elements may have used any of our builds. Put on one zero, their energies agreed within 0.13 meV per atom in nine of ten, but about one magnetic run in fifty ended in another state."}, "notes": ["A learned potential took the relaxation's first steps, and DFT finished it. No distortion of lower symmetry was looked for, except any that an order of spins or orbitals brings, so the crystal may be unstable against one.", "The values with spin–orbit coupling rest on a further run, with no atom moved. All the others leave it out.", "The hull is built from a list of measured and predicted phases of these elements, in the same method. Most of those were relaxed by a learned potential and then loosely by DFT, which in a few left the potential's cell as it was.", "In our tests the cohesive energies of 22 transition metals missed by 0.4 eV per atom on average, and a compound carries its elements' errors in proportion.", "The states at the Fermi level are averaged over about 0.1 eV.", "A label such as Sc1 counts that element's sites, in the structure's order.", "The formation energy is relative to hcp Sc (ferromagnetic in r²SCAN, unlike the real metal; the moments lower that metal by about 40 meV per Sc atom), hcp Mg, fcc Ir and fcc Cu.", "Our list of phases has no other structure of this formula, so none was compared."], "values": {"formation_energy_eV_per_atom": -0.673, "energy_above_hull_meV_per_atom": 22, "cohesive_energy_eV_per_atom": 5.17, "band_gap_eV": 0.0, "states_at_fermi_level_per_eV_per_atom": 0.65, "unenhanced_sommerfeld_coefficient_mJ_per_K2_per_mol_of_atoms": 1.54, "density_g_per_cm3": 7.69, "volume_Å3_per_atom": 17.6, "magnetic_order": "none", "formation_energy_with_spin_orbit_eV_per_atom": -0.671, "band_gap_with_spin_orbit_eV": 0.0, "states_at_fermi_level_with_spin_orbit_per_eV_per_atom": 0.64, "dimensions_of_bonding": 3, "is_polar": false, "nearest_neighbours_Å": {"Sc–Cu": 2.74, "Sc–Ir": 2.79, "Sc–Mg": 2.87}, "neighbours": {"Sc1": "4 Ir (1 at 2.80 and 3 at 2.88 Å), 3 Cu at 2.81 Å, 1 Mg at 2.93 Å and 6 Sc (3 at 3.18 and 3 at 3.27 Å)", "Sc2": "1 Cu at 2.74 Å, 4 Ir (3 at 2.79 and 1 at 2.91 Å), 3 Mg at 2.87 Å and 6 Sc (3 at 3.27 and 3 at 3.41 Å)", "Mg": "8 Sc (6 at 2.87 and 2 at 2.93 Å) and 6 Ir at 3.25 Å", "Ir": "8 Sc at 2.79 to 2.91 Å and 3 Mg at 3.25 Å", "Cu": "8 Sc (2 at 2.74 and 6 at 2.81 Å) [cube]"}, "shortest_distances_of_other_pairs_Å": {"Ir–Cu": 3.3}, "lowest_mixture_of_other_formulas": [{"formula": "Sc2IrCu", "space_group": "Fm-3m", "share_of_atoms": 0.5, "formation_energy_eV_per_atom": -0.741, "structure_is_from": "the Materials Project"}, {"formula": "Sc11Ir4", "space_group": "Fm-3m", "share_of_atoms": 0.221, "formation_energy_eV_per_atom": -0.746, "structure_is_from": "the Materials Project"}, {"formula": "Sc4MgIr3", "space_group": "R-3m", "share_of_atoms": 0.176, "formation_energy_eV_per_atom": -0.906, "structure_is_by_analogy": true}, {"formula": "Mg", "share_of_atoms": 0.103}], "energy_above_that_mixture_meV_per_atom": 22}, "structure": {"cell": {"a": 4.63, "c": 22.753}, "sites": [["Sc", "6c", 0, 0, 0.129], ["Sc", "6c", 0, 0, 0.3797], ["Mg", "3a", 0, 0, 0], ["Ir", "6c", 0, 0, 0.2519], ["Cu", "3b", 0, 0, 0.5]], "relaxed_in": "r²SCAN", "before_relaxation": {"source": "a calculated one from the Alexandria database", "space_group": "R-3m", "cell": {"a": 4.659, "c": 22.862}, "sites": [["Sc", "6c", 0, 0, 0.1289], ["Sc", "6c", 0, 0, 0.3794], ["Mg", "3a", 0, 0, 0], ["Ir", "6c", 0, 0, 0.2521], ["Cu", "3b", 0, 0, 0.5]]}}, "notes_on_the_results": {"notes": ["No lower state came from starting with parallel or opposed spins."]}, "run_times": {"relaxation_and_ground_state": ["The learned potential PET-MAD, first guess at the structure, which DFT may not use (8 atoms): 14 s on 4 vCPUs (AMD EPYC).", "r²SCAN single point, 11 runs: from 5 s (8 atoms, 256 k-points, light settings) to 17 s (16 atoms, 128 k-points, spin-polarised, light settings) on 4 vCPUs (AMD EPYC), summing to 2.1 min.", "r²SCAN relaxation (8 atoms, 256 k-points, 4 steps): 14 s on 4 vCPUs (AMD EPYC).", "r²SCAN single point with band energies (8 atoms, 392 k-points, bands at 154 k-points): 18 s on 4 vCPUs (AMD EPYC).", "r²SCAN single point with density of states (8 atoms, 196 k-points, 1,568-point k-mesh for the density of states): 14 s on 4 vCPUs (AMD EPYC).", "r²SCAN+SOC single point with density of states (8 atoms, 196 k-points, 1,568-point k-mesh for the density of states): 15 s on 16 vCPUs (AMD EPYC).", "Together these used 16 vCPU-minutes."]}}